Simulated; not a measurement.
{"material": "amorphous AlGaO₃ on InGaAs₂", "family": "amorphous insulators on silicon, germanium and other cubic channels", "design": {"channel": "InGaAs2", "host": "Ga", "guest": "Al", "share": 0.5, "nitrogen": 0}, "what": "one periodic stack of amorphous AlGaO₃ and InGaAs₂(001), with two interfaces", "formula": "Al34Ga58In24As40O114", "method": "A stack is periodic, with two abrupt interfaces on InGaAs₂(001), and has no native oxide, interlayer, hydrogen or fixed charge. Both of the channel's faces end in Ga and In. The insulator has just enough extra anions to take the electrons of the faces' cut bonds. The channel is an unstrained, ordered cell of eight atoms, and not a random alloy. The insulator was melted and quenched between the faces by the learned potential PET-MAD, with every mass set to 25 u, under restraints that keep the channel whole, its back bonds free of anions, the anions apart and the film unpolarised. Then r²SCAN relaxed it for up to about eight steps at one k-point, with the channel's inner planes held, and lined up the two sides by the potentials at their atoms. The insulator's edges are medians over 6 cells of the glass alone, which PET-MAD quenched and r²SCAN relaxed. They are from PBE0 with 1/ε∞ of exact exchange, in one snapshot of PET-MAD's zero-point and 300 K vibrations. The channel's edges are HSE06's at r²SCAN's lattice, with the valence edge raised as spin–orbit coupling raises r²SCAN's. The code is our DFT code, but for the channel's lattice and spin–orbit shift and the glass's ε∞, which are VASP's.", "check_against_measurements": {"summary": "This method failed its check, against internal photoemission from one group on 12 channels and photoemission from seven groups on silicon. Between channels, a change in the insulator's conduction edge over the channel's valence edge was 0.68 eV off (root mean square), where 0.5 was allowed and predicting no change gives 0.70. A change of insulator was 0.69 eV off for electrons, against 0.64, and 0.87 for holes, against 0.92. Without silica, both were about twice as far off as predicting no change. Against internal photoemission, the conduction edges of insulators other than silica lay 0.5 eV too low on silicon, on average, and 0.5 eV too high on germanium. Barriers for holes were 0.7 eV too high on average, and Al₂O₃'s and HfO₂'s on silicon 0.9 to 2.3 eV too high. Nine of the alloy channels weren't compared, SiGe among them. The channel's gap, which the barrier for electrons subtracts, is unchecked, as are the density, the permittivity and the bonds.", "properties": {}}, "caveats": ["The potential feels no long-range field, and it sets where the ions near the interface end up, and so the interface's dipole. Melting eight pairs again in r²SCAN moved their mean barriers by up to 0.7 eV, and the standard errors leave that out.", "A stack has a gap if r²SCAN gives it over 0.3 eV at its one k-point. The others are averaged in, and the mean is unsound if they are the majority.", "By our own rule, a cell is partly crystallised if its cations' strongest Bragg peak is over half a perfect crystal's. Glassy ones have 0.15 to 0.4 of it, and some lie between.", "The hybrid's gaps of these glasses can miss those of real films by about 2 eV either way. Silica's is 9.9 eV against a measured 8.9 (Afanas'ev and Stesmans, 2000)."], "against_photoemission": "This very pair wasn't compared. In the check's Al₂O₃ on InGaAs₂, the insulator's conduction edge over the channel's valence edge is 0.27 eV below one group's measured value, and the barrier for holes is 1.33 eV above what follows from that group's gap of the insulator. This design may miss by another amount.", "this_stack": {"electron_barrier_ev": 1.724, "hole_barrier_ev": 3.583, "r2scan_gap_at_one_k_point_ev": 1.325}, "mean_of_all_stacks": {"electron_barrier_ev": 1.327, "hole_barrier_ev": 3.98, "percent_with_a_gap": 100.0}, "partly_crystallised": false, "strongest_bragg_peak_of_the_cations": 0.17, "mean_atom_of_the_channel_faces": {"bonds_to_insulator_anions": 2.312, "bonds_to_insulator_cations": 0.312, "bonds_along_the_face": 0.0, "share_with_under_four_bonds": 0.0}, "largest_force_left_ev_angstrom": 0.047, "quench_ps": 13.8, "structure_from_learned_potential": {"lattice_angstrom": [[11.782, 0.0, 0.0], [0.0, 11.782, 0.0], [0.0, 0.0, 33.121]], "sites_fractional": [["Ga", 0.9671, 0.0064, 0.45], ["In", 0.2935, 0.2886, 0.4461], ["Ga", 0.0356, 0.5077, 0.4482], ["In", 0.2364, 0.7491, 0.4518], ["Ga", 0.5423, 0.015, 0.4397], ["In", 0.7524, 0.2575, 0.4552], ["Ga", 0.4901, 0.4964, 0.4292], ["In", 0.7819, 0.7738, 0.4505], ["As", 0.1361, 0.38, 0.3989], ["As", 0.3937, 0.1263, 0.404], ["As", 0.1071, 0.8829, 0.4054], ["As", 0.3763, 0.6438, 0.3985], ["As", 0.6248, 0.3691, 0.3987], ["As", 0.885, 0.1463, 0.402], ["As", 0.6275, 0.8633, 0.3995], ["As", 0.8976, 0.6272, 0.4046], ["Ga", 0.0088, 0.2551, 0.3568], ["In", 0.2475, 0.0003, 0.3589], ["Ga", 0.0034, 0.7547, 0.3574], ["In", 0.2564, 0.5085, 0.3536], ["Ga", 0.5035, 0.2492, 0.3555], ["In", 0.7566, 0.0074, 0.358], ["Ga", 0.5032, 0.7526, 0.3548], ["In", 0.7571, 0.5066, 0.3572], ["As", 0.1151, 0.125, 0.3112], ["As", 0.385, 0.375, 0.3112], ["As", 0.1151, 0.625, 0.3112], ["As", 0.385, 0.875, 0.3112], ["As", 0.6151, 0.125, 0.3112], ["As", 0.885, 0.375, 0.3112], ["As", 0.6151, 0.625, 0.3112], ["As", 0.885, 0.875, 0.3112], ["Ga", 0.0, 0.0, 0.2668], ["In", 0.25, 0.25, 0.2668], ["Ga", 0.0, 0.5, 0.2668], ["In", 0.25, 0.75, 0.2668], ["Ga", 0.5, 0.0, 0.2668], ["In", 0.75, 0.25, 0.2668], ["Ga", 0.5, 0.5, 0.2668], ["In", 0.75, 0.75, 0.2668], ["As", 0.1151, 0.375, 0.2223], ["As", 0.385, 0.125, 0.2223], ["As", 0.1151, 0.875, 0.2223], ["As", 0.385, 0.625, 0.2223], ["As", 0.6151, 0.375, 0.2223], ["As", 0.885, 0.125, 0.2223], ["As", 0.6151, 0.875, 0.2223], ["As", 0.885, 0.625, 0.2223], ["Ga", 0.0, 0.25, 0.1779], ["In", 0.25, 0.0, 0.1779], ["Ga", 0.0, 0.75, 0.1779], ["In", 0.25, 0.5, 0.1779], ["Ga", 0.5, 0.25, 0.1779], ["In", 0.75, 0.0, 0.1779], ["Ga", 0.5, 0.75, 0.1779], ["In", 0.75, 0.5, 0.1779], ["As", 0.1151, 0.125, 0.1334], ["As", 0.385, 0.375, 0.1334], ["As", 0.1151, 0.625, 0.1334], ["As", 0.385, 0.875, 0.1334], ["As", 0.6151, 0.125, 0.1334], ["As", 0.885, 0.375, 0.1334], ["As", 0.6151, 0.625, 0.1334], ["As", 0.885, 0.875, 0.1334], ["Ga", 0.9996, 0.0056, 0.0888], ["In", 0.2545, 0.2474, 0.0884], ["Ga", 0.9932, 0.5098, 0.0906], ["In", 0.2446, 0.7568, 0.0874], ["Ga", 0.4903, 0.0065, 0.0913], ["In", 0.7467, 0.2557, 0.0888], ["Ga", 0.5027, 0.5003, 0.0871], ["In", 0.7456, 0.7503, 0.0889], ["As", 0.11, 0.3806, 0.0499], ["As", 0.3774, 0.1172, 0.042], ["As", 0.1154, 0.8927, 0.0402], ["As", 0.3822, 0.6298, 0.0442], ["As", 0.6188, 0.3733, 0.0396], ["As", 0.8855, 0.1318, 0.0456], ["As", 0.5958, 0.8754, 0.0512], ["As", 0.8812, 0.6271, 0.0425], ["Ga", 0.0091, 0.2566, 0.004], ["In", 0.2422, 0.0119, 0.9848], ["Ga", 0.9565, 0.7982, 0.0065], ["In", 0.2294, 0.5099, 0.0061], ["Ga", 0.5166, 0.2192, 0.0003], ["In", 0.7275, 0.0063, 0.0126], ["Ga", 0.4657, 0.7812, 0.9998], ["In", 0.7761, 0.4785, 0.9946], ["O", 0.9825, 0.7825, 0.9517], ["Ga", 0.4689, 0.8486, 0.9272], ["Al", 0.1195, 0.9203, 0.8863], ["O", 0.7712, 0.1683, 0.5169], ["O", 0.7321, 0.2868, 0.9269], ["O", 0.1078, 0.4575, 0.6828], ["O", 0.453, 0.6441, 0.6263], ["O", 0.666, 0.1015, 0.4532], ["Ga", 0.2084, 0.8833, 0.5283], ["Al", 0.1098, 0.0572, 0.6971], ["Ga", 0.4588, 0.496, 0.5137], ["O", 0.4432, 0.2631, 0.9562], ["O", 0.4041, 0.0864, 0.6887], ["O", 0.6778, 0.4242, 0.8525], ["Ga", 0.7176, 0.8756, 0.6857], ["O", 0.4583, 0.7193, 0.7458], ["O", 0.192, 0.9974, 0.6553], ["O", 0.5906, 0.7994, 0.9624], ["O", 0.7509, 0.685, 0.5069], ["Ga", 0.0003, 0.1924, 0.5831], ["O", 0.5152, 0.2554, 0.6408], ["O", 0.9742, 0.2932, 0.5414], ["O", 0.0399, 0.6912, 0.7087], ["O", 0.2049, 0.1108, 0.7369], ["O", 0.2809, 0.3557, 0.8138], ["O", 0.967, 0.9399, 0.8877], ["Al", 0.854, 0.1605, 0.7862], ["O", 0.2235, 0.6805, 0.6245], ["Al", 0.2999, 0.6136, 0.9344], ["Al", 0.935, 0.9417, 0.7544], ["O", 0.7055, 0.7185, 0.5921], ["Ga", 0.4634, 0.2516, 0.6946], ["O", 0.2075, 0.7649, 0.7616], ["Al", 0.071, 0.685, 0.9286], ["O", 0.103, 0.8098, 0.4973], ["O", 0.585, 0.1757, 0.8888], ["Al", 0.0294, 0.4386, 0.7303], ["O", 0.358, 0.3595, 0.7192], ["Ga", 0.8423, 0.9956, 0.5971], ["O", 0.518, 0.8583, 0.5714], ["O", 0.4672, 0.1885, 0.7484], ["Ga", 0.8614, 0.4485, 0.7877], ["Ga", 0.9037, 0.4254, 0.518], ["O", 0.6135, 0.8151, 0.8123], ["Ga", 0.053, 0.2372, 0.4945], ["O", 0.7533, 0.7962, 0.9057], ["O", 0.161, 0.858, 0.58], ["O", 0.0238, 0.8277, 0.6373], ["O", 0.0336, 0.0859, 0.4909], ["Al", 0.993, 0.2796, 0.8466], ["O", 0.0129, 0.2261, 0.9018], ["O", 0.1273, 0.1861, 0.9761], ["Al", 0.6534, 0.8396, 0.8654], ["O", 0.7116, 0.461, 0.7684], ["Ga", 0.2738, 0.8742, 0.7946], ["Ga", 0.8891, 0.3189, 0.9208], ["Al", 0.264, 0.2368, 0.8461], ["Al", 0.9767, 0.5128, 0.8596], ["O", 0.3674, 0.2378, 0.5704], ["O", 0.9713, 0.8201, 0.7824], ["O", 0.8986, 0.3861, 0.8727], ["O", 0.7546, 0.9435, 0.5537], ["O", 1.0, 0.1383, 0.6776], ["O", 0.5292, 0.9305, 0.8839], ["O", 0.2572, 0.2507, 0.6569], ["O", 0.2553, 0.2671, 0.9004], ["Al", 0.0675, 0.7239, 0.595], ["O", 0.1373, 0.6358, 0.5566], ["Ga", 0.5018, 0.0753, 0.8563], ["O", 0.8214, 0.5196, 0.563], ["O", 0.314, 0.5327, 0.7786], ["O", 0.557, 0.961, 0.4938], ["O", 0.996, 0.0283, 0.5934], ["O", 0.3931, 0.0397, 0.6092], ["Ga", 0.685, 0.5444, 0.4988], ["Al", 0.6405, 0.3482, 0.6495], ["O", 0.1934, 0.4345, 0.6033], ["Ga", 0.719, 0.0205, 0.5011], ["Al", 0.8514, 0.0264, 0.8676], ["O", 0.1732, 0.6327, 0.9631], ["Ga", 0.3838, 0.3887, 0.7738], ["O", 0.8798, 0.148, 0.8404], ["O", 0.1249, 0.1942, 0.8285], ["O", 0.1148, 0.3167, 0.7407], ["O", 0.0851, 0.4187, 0.8411], ["Al", 0.2379, 0.7249, 0.855], ["Ga", 0.6172, 0.337, 0.8899], ["O", 0.1462, 0.6048, 0.4706], ["Ga", 0.867, 0.8829, 0.9301], ["O", 0.1868, 0.8897, 0.8395], ["O", 0.8405, 0.8945, 0.986], ["O", 0.7263, 0.2323, 0.7624], ["O", 0.4769, 0.4213, 0.8947], ["O", 0.7054, 0.5689, 0.95], ["Ga", 0.672, 0.9521, 0.7889], ["Al", 0.4731, 0.1589, 0.5999], ["O", 0.8353, 0.1544, 0.6048], ["O", 0.214, 0.2392, 0.5003], ["Al", 0.3672, 0.3509, 0.9258], ["O", 0.0005, 0.5855, 0.9029], ["O", 0.0873, 0.5351, 0.7644], ["Ga", 0.0499, 0.4494, 0.6255], ["O", 0.7913, 0.0434, 0.9179], ["O", 0.4106, 0.4077, 0.4691], ["O", 0.1464, 0.6382, 0.8265], ["O", 0.9577, 0.563, 0.4994], ["O", 0.5967, 0.4975, 0.5437], ["Al", 0.735, 0.3551, 0.7267], ["O", 0.9835, 0.3133, 0.6228], ["O", 0.7432, 0.9463, 0.8451], ["O", 0.6952, 0.3283, 0.5967], ["O", 0.3904, 0.8486, 0.6736], ["Ga", 0.4787, 0.5731, 0.8737], ["O", 0.0233, 0.5999, 0.6288], ["O", 0.3576, 0.507, 0.551], ["Ga", 0.7153, 0.1996, 0.5672], ["Al", 0.1798, 0.4921, 0.8081], ["Al", 0.6568, 0.8658, 0.585], ["O", 0.5706, 0.6986, 0.8883], ["Ga", 0.2566, 0.5705, 0.5815], ["Al", 0.3466, 0.9915, 0.6539], ["O", 0.5933, 0.3567, 0.7029], ["O", 0.9277, 0.3034, 0.7956], ["O", 0.6134, 0.7563, 0.6762], ["O", 0.9128, 0.3566, 0.9742], ["O", 0.2858, 0.6314, 0.6927], ["O", 0.3355, 0.8102, 0.5047], ["O", 0.7323, 0.926, 0.6311], ["Al", 0.8179, 0.673, 0.5561], ["Ga", 0.2158, 0.3368, 0.6981], ["O", 0.1651, 0.7764, 0.9007], ["O", 0.654, 0.5039, 0.633], ["O", 0.3236, 0.6117, 0.8816], ["Ga", 0.4441, 0.9099, 0.5279], ["O", 0.9513, 0.7333, 0.5589], ["Al", 0.1021, 0.9451, 0.6164], ["O", 0.3633, 0.7686, 0.8261], ["O", 0.5903, 0.1174, 0.5729], ["O", 0.8362, 0.9329, 0.4729], ["Ga", 0.4946, 0.7236, 0.8005], ["Al", 0.6838, 0.1419, 0.9283], ["O", 0.7703, 0.2963, 0.6757], ["Al", 0.0602, 0.6685, 0.5129], ["Al", 0.692, 0.4687, 0.5825], ["Al", 0.2674, 0.1545, 0.5407], ["O", 0.1583, 0.1801, 0.5779], ["O", 0.8841, 0.4206, 0.7293], ["O", 0.6291, 0.1193, 0.9772], ["Ga", 0.1038, 0.1871, 0.7731], ["O", 0.9043, 0.5667, 0.8173], ["O", 0.5228, 0.5764, 0.819], ["O", 0.856, 0.8624, 0.7071], ["O", 0.3141, 0.4704, 0.9511], ["O", 0.5869, 0.0815, 0.8079], ["O", 0.1757, 0.0288, 0.9201], ["Ga", 0.1339, 0.6217, 0.6729], ["O", 0.3671, 0.1325, 0.8418], ["O", 0.8039, 0.0121, 0.7705], ["Al", 0.6157, 0.4607, 0.8081], ["O", 0.5494, 0.5762, 0.4738], ["O", 0.0509, 0.9332, 0.7163], ["O", 0.3828, 0.943, 0.7661], ["O", 0.3944, 0.9167, 0.9719], ["Al", 0.1411, 0.1793, 0.923], ["O", 0.6141, 0.9156, 0.7285], ["Al", 0.3496, 0.712, 0.6522], ["Al", 0.9906, 0.8193, 0.6894], ["Al", 0.5061, 0.8225, 0.7101], ["Ga", 0.3094, 0.6564, 0.7459], ["Ga", 0.3613, 0.0748, 0.7414], ["Ga", 0.8916, 0.2237, 0.6564], ["Ga", 0.2511, 0.2888, 0.6045], ["Al", 0.5839, 0.2101, 0.7795], ["O", 0.5244, 0.3467, 0.795], ["Ga", 0.6029, 0.6539, 0.6325], ["O", 0.9818, 0.0967, 0.7646], ["O", 0.4011, 0.7121, 0.9484], ["O", 0.7635, 0.4106, 0.4911], ["O", 0.3046, 0.0139, 0.5291], ["Al", 0.665, 0.6973, 0.9322], ["O", 0.9848, 0.3612, 0.4703], ["Ga", 0.0612, 0.6973, 0.7766]]}, "structure_after_r2scan": {"lattice_angstrom": [[11.782, 0.0, 0.0], [0.0, 11.782, 0.0], [0.0, 0.0, 33.121]], "sites_fractional": [["Ga", 0.9643, 0.9936, 0.4495], ["In", 0.2884, 0.2797, 0.4452], ["Ga", 0.0306, 0.4953, 0.4472], ["In", 0.2317, 0.7368, 0.4509], ["Ga", 0.5374, 0.0047, 0.4388], ["In", 0.7481, 0.2445, 0.4539], ["Ga", 0.4851, 0.4896, 0.4291], ["In", 0.7772, 0.7609, 0.4506], ["As", 0.1331, 0.3721, 0.398], ["As", 0.3923, 0.121, 0.4034], ["As", 0.1048, 0.8758, 0.4052], ["As", 0.3758, 0.6391, 0.3982], ["As", 0.6211, 0.3633, 0.3989], ["As", 0.8848, 0.1383, 0.4018], ["As", 0.6261, 0.8553, 0.399], ["As", 0.8958, 0.621, 0.4041], ["Ga", 0.0053, 0.2511, 0.3564], ["In", 0.2445, 0.9973, 0.3591], ["Ga", 0.0007, 0.751, 0.3571], ["In", 0.2534, 0.505, 0.3538], ["Ga", 0.5005, 0.2465, 0.3552], ["In", 0.7532, 0.0031, 0.3581], ["Ga", 0.5008, 0.7494, 0.3541], ["In", 0.753, 0.5028, 0.3576], ["As", 0.1151, 0.125, 0.3112], ["As", 0.385, 0.375, 0.3112], ["As", 0.1151, 0.625, 0.3112], ["As", 0.385, 0.875, 0.3112], ["As", 0.6151, 0.125, 0.3112], ["As", 0.885, 0.375, 0.3112], ["As", 0.6151, 0.625, 0.3112], ["As", 0.885, 0.875, 0.3112], ["Ga", 0.0, 0.0, 0.2668], ["In", 0.25, 0.25, 0.2668], ["Ga", 0.0, 0.5, 0.2668], ["In", 0.25, 0.75, 0.2668], ["Ga", 0.5, 0.0, 0.2668], ["In", 0.75, 0.25, 0.2668], ["Ga", 0.5, 0.5, 0.2668], ["In", 0.75, 0.75, 0.2668], ["As", 0.1151, 0.375, 0.2223], ["As", 0.385, 0.125, 0.2223], ["As", 0.1151, 0.875, 0.2223], ["As", 0.385, 0.625, 0.2223], ["As", 0.6151, 0.375, 0.2223], ["As", 0.885, 0.125, 0.2223], ["As", 0.6151, 0.875, 0.2223], ["As", 0.885, 0.625, 0.2223], ["Ga", 0.0, 0.25, 0.1779], ["In", 0.25, 0.0, 0.1779], ["Ga", 0.0, 0.75, 0.1779], ["In", 0.25, 0.5, 0.1779], ["Ga", 0.5, 0.25, 0.1779], ["In", 0.75, 0.0, 0.1779], ["Ga", 0.5, 0.75, 0.1779], ["In", 0.75, 0.5, 0.1779], ["As", 0.1151, 0.125, 0.1334], ["As", 0.385, 0.375, 0.1334], ["As", 0.1151, 0.625, 0.1334], ["As", 0.385, 0.875, 0.1334], ["As", 0.6151, 0.125, 0.1334], ["As", 0.885, 0.375, 0.1334], ["As", 0.6151, 0.625, 0.1334], ["As", 0.885, 0.875, 0.1334], ["Ga", 0.0013, 0.0031, 0.0881], ["In", 0.256, 0.245, 0.088], ["Ga", 0.9944, 0.507, 0.0902], ["In", 0.2458, 0.7551, 0.0873], ["Ga", 0.4931, 0.0026, 0.0908], ["In", 0.7471, 0.254, 0.088], ["Ga", 0.5033, 0.4971, 0.0869], ["In", 0.7483, 0.7472, 0.0885], ["As", 0.1068, 0.3741, 0.0488], ["As", 0.375, 0.1084, 0.0415], ["As", 0.1155, 0.8873, 0.039], ["As", 0.3808, 0.6245, 0.0436], ["As", 0.6137, 0.3658, 0.0378], ["As", 0.8853, 0.1275, 0.0444], ["As", 0.5968, 0.8696, 0.0499], ["As", 0.882, 0.6216, 0.0413], ["Ga", 0.0065, 0.2511, 0.0017], ["In", 0.2416, 0.0032, 0.983], ["Ga", 0.9612, 0.7881, 0.0042], ["In", 0.2255, 0.505, 0.0054], ["Ga", 0.5153, 0.2037, 0.9987], ["In", 0.7327, 0.9967, 0.0108], ["Ga", 0.4671, 0.772, 0.9988], ["In", 0.7749, 0.4697, 0.9947], ["O", 0.99, 0.7697, 0.9493], ["Ga", 0.4665, 0.835, 0.9263], ["Al", 0.1176, 0.9108, 0.88], ["O", 0.7668, 0.1516, 0.5166], ["O", 0.7304, 0.274, 0.9232], ["O", 0.1034, 0.4311, 0.6804], ["O", 0.4468, 0.6221, 0.6267], ["O", 0.6605, 0.0907, 0.4525], ["Ga", 0.2055, 0.8631, 0.5286], ["Al", 0.1018, 0.0305, 0.6973], ["Ga", 0.4551, 0.4815, 0.5137], ["O", 0.433, 0.2311, 0.9545], ["O", 0.3993, 0.0635, 0.6888], ["O", 0.6469, 0.4377, 0.8567], ["Ga", 0.7096, 0.8546, 0.685], ["O", 0.4462, 0.6998, 0.745], ["O", 0.1853, 0.9751, 0.6551], ["O", 0.5908, 0.7882, 0.9606], ["O", 0.748, 0.6688, 0.5069], ["Ga", 0.9932, 0.1701, 0.5812], ["O", 0.5121, 0.2317, 0.6403], ["O", 0.9694, 0.2772, 0.5409], ["O", 0.0265, 0.6617, 0.7069], ["O", 0.2003, 0.0843, 0.7359], ["O", 0.2761, 0.3284, 0.8101], ["O", 0.9639, 0.9235, 0.8849], ["Al", 0.8501, 0.1377, 0.7839], ["O", 0.2166, 0.6553, 0.6232], ["Al", 0.3135, 0.5893, 0.9337], ["Al", 0.9287, 0.9158, 0.7538], ["O", 0.7008, 0.6966, 0.5915], ["Ga", 0.4591, 0.2257, 0.6938], ["O", 0.1903, 0.736, 0.7641], ["Al", 0.0767, 0.6739, 0.9239], ["O", 0.0985, 0.7954, 0.4968], ["O", 0.5864, 0.1589, 0.8861], ["Al", 0.0261, 0.4097, 0.7278], ["O", 0.3538, 0.3347, 0.7168], ["Ga", 0.836, 0.9734, 0.5961], ["O", 0.5142, 0.8354, 0.5692], ["O", 0.4611, 0.167, 0.7486], ["Ga", 0.8643, 0.4297, 0.7855], ["Ga", 0.9002, 0.4096, 0.5168], ["O", 0.6021, 0.7987, 0.8113], ["Ga", 0.0495, 0.2235, 0.4941], ["O", 0.7546, 0.781, 0.9045], ["O", 0.1577, 0.8372, 0.5801], ["O", 0.0198, 0.8037, 0.6369], ["O", 0.0294, 0.0726, 0.4904], ["Al", 0.9873, 0.2612, 0.8443], ["O", 0.0048, 0.2168, 0.8994], ["O", 0.1213, 0.1764, 0.9736], ["Al", 0.6512, 0.8183, 0.8641], ["O", 0.7128, 0.4375, 0.7698], ["Ga", 0.2517, 0.856, 0.7944], ["Ga", 0.8853, 0.3154, 0.9176], ["Al", 0.2589, 0.2146, 0.845], ["Al", 0.9841, 0.4983, 0.8564], ["O", 0.3616, 0.2143, 0.569], ["O", 0.9578, 0.7911, 0.7811], ["O", 0.8893, 0.3774, 0.8676], ["O", 0.7491, 0.9227, 0.5525], ["O", 0.99, 0.1056, 0.6758], ["O", 0.5264, 0.9118, 0.8823], ["O", 0.2512, 0.2263, 0.6541], ["O", 0.2479, 0.2502, 0.8987], ["Al", 0.0659, 0.701, 0.5944], ["O", 0.1361, 0.6175, 0.5545], ["Ga", 0.4995, 0.056, 0.8557], ["O", 0.8172, 0.5, 0.5622], ["O", 0.3099, 0.5071, 0.776], ["O", 0.5524, 0.9459, 0.4922], ["O", 0.9898, 0.005, 0.5919], ["O", 0.3887, 0.0171, 0.6093], ["Ga", 0.6811, 0.5289, 0.4984], ["Al", 0.6358, 0.3263, 0.6491], ["O", 0.1837, 0.4102, 0.5997], ["Ga", 0.7136, 0.0059, 0.5001], ["Al", 0.8471, 0.0076, 0.8656], ["O", 0.1808, 0.6193, 0.9569], ["Ga", 0.3816, 0.3645, 0.7714], ["O", 0.8739, 0.129, 0.8378], ["O", 0.119, 0.1745, 0.8275], ["O", 0.1085, 0.2861, 0.7374], ["O", 0.0816, 0.3923, 0.8389], ["Al", 0.2452, 0.677, 0.8548], ["Ga", 0.6095, 0.3202, 0.8897], ["O", 0.141, 0.593, 0.4688], ["Ga", 0.87, 0.8671, 0.9282], ["O", 0.1671, 0.9256, 0.8311], ["O", 0.8452, 0.8837, 0.9838], ["O", 0.7218, 0.2095, 0.7611], ["O", 0.4695, 0.3951, 0.8961], ["O", 0.7034, 0.5547, 0.9488], ["Ga", 0.6672, 0.9316, 0.7882], ["Al", 0.4665, 0.1365, 0.599], ["O", 0.8285, 0.1317, 0.6037], ["O", 0.2106, 0.2231, 0.4985], ["Al", 0.3601, 0.3276, 0.9264], ["O", 0.0038, 0.571, 0.8999], ["O", 0.0868, 0.5044, 0.7617], ["Ga", 0.0433, 0.4241, 0.6238], ["O", 0.7893, 0.0278, 0.9156], ["O", 0.403, 0.4006, 0.4678], ["O", 0.1457, 0.5997, 0.8274], ["O", 0.9539, 0.5479, 0.4982], ["O", 0.5944, 0.4755, 0.5426], ["Al", 0.732, 0.3322, 0.726], ["O", 0.979, 0.2866, 0.6226], ["O", 0.7403, 0.9249, 0.843], ["O", 0.6907, 0.308, 0.5964], ["O", 0.3823, 0.8265, 0.6726], ["Ga", 0.5008, 0.5427, 0.872], ["O", 0.0173, 0.5747, 0.6267], ["O", 0.3596, 0.4821, 0.5534], ["Ga", 0.7088, 0.1796, 0.5667], ["Al", 0.1785, 0.4603, 0.805], ["Al", 0.6519, 0.8436, 0.5838], ["O", 0.5761, 0.6798, 0.886], ["Ga", 0.2505, 0.5468, 0.5799], ["Al", 0.3396, 0.9698, 0.6538], ["O", 0.5898, 0.3352, 0.7026], ["O", 0.9242, 0.283, 0.7929], ["O", 0.6057, 0.7354, 0.6758], ["O", 0.9102, 0.3503, 0.9712], ["O", 0.2744, 0.6124, 0.6924], ["O", 0.3319, 0.7901, 0.5043], ["O", 0.7249, 0.9049, 0.63], ["Al", 0.8151, 0.6534, 0.5559], ["Ga", 0.2119, 0.3101, 0.696], ["O", 0.1643, 0.7625, 0.8905], ["O", 0.6488, 0.4824, 0.6327], ["O", 0.3373, 0.5819, 0.8812], ["Ga", 0.4407, 0.8912, 0.5263], ["O", 0.9493, 0.7124, 0.5582], ["Al", 0.0952, 0.9231, 0.6162], ["O", 0.3466, 0.7526, 0.8259], ["O", 0.5826, 0.0989, 0.5707], ["O", 0.8316, 0.921, 0.4713], ["Ga", 0.4801, 0.7113, 0.7998], ["Al", 0.6849, 0.128, 0.9263], ["O", 0.7655, 0.2717, 0.675], ["Al", 0.055, 0.6543, 0.5121], ["Al", 0.6881, 0.4484, 0.5821], ["Al", 0.2614, 0.1346, 0.5383], ["O", 0.151, 0.1588, 0.575], ["O", 0.8796, 0.4002, 0.7271], ["O", 0.6319, 0.1092, 0.9756], ["Ga", 0.1016, 0.1592, 0.7726], ["O", 0.9186, 0.5536, 0.8112], ["O", 0.5139, 0.5631, 0.8148], ["O", 0.8487, 0.8401, 0.7055], ["O", 0.3175, 0.449, 0.9535], ["O", 0.5825, 0.0609, 0.8067], ["O", 0.1688, 0.0151, 0.9176], ["Ga", 0.1247, 0.5963, 0.6719], ["O", 0.3675, 0.117, 0.8405], ["O", 0.7982, 0.9903, 0.7682], ["Al", 0.6084, 0.4483, 0.8062], ["O", 0.5449, 0.5645, 0.4744], ["O", 0.0457, 0.9049, 0.7162], ["O", 0.3685, 0.9141, 0.7645], ["O", 0.3918, 0.9041, 0.9701], ["Al", 0.1318, 0.1644, 0.9209], ["O", 0.6055, 0.8957, 0.7273], ["Al", 0.341, 0.689, 0.6518], ["Al", 0.9827, 0.7929, 0.6889], ["Al", 0.4968, 0.802, 0.7096], ["Ga", 0.2972, 0.636, 0.7459], ["Ga", 0.3573, 0.0497, 0.7419], ["Ga", 0.8853, 0.197, 0.6553], ["Ga", 0.2445, 0.2662, 0.6022], ["Al", 0.5796, 0.1891, 0.7788], ["O", 0.5239, 0.3282, 0.7939], ["Ga", 0.5967, 0.6323, 0.6325], ["O", 0.9774, 0.0726, 0.7626], ["O", 0.405, 0.6971, 0.9469], ["O", 0.7611, 0.3971, 0.489], ["O", 0.3003, 0.9945, 0.5274], ["Al", 0.6654, 0.6844, 0.9313], ["O", 0.9831, 0.3472, 0.4696], ["Ga", 0.0415, 0.6622, 0.7779]]}, "definitions": "The barrier for holes is the channel's valence edge less the insulator's, and that for electrons is the insulator's conduction edge less the channel's. By our own rule, the glass's valence edge passes over one filled level for every 20 anions, which in oxides usually puts it 0.2 to 0.7 eV under the highest, and with nitrogen can put it further. Its conduction edge passes over up to as many empty levels that are spread over fewer than ten atoms.", "run_times": ["r²SCAN and HSE06 on the channel's crystal in our DFT code (8 atoms): 279 s on 16 vCPUs (AMD EPYC).", "melt, quench and vibrations of the glass with PET-MAD, 6 runs (125 atoms): 2,563 to 3,198 s each on 4 vCPUs (AMD EPYC).", "r²SCAN relaxation of the glass in our DFT code, 6 runs (125 atoms): 83 to 258 s each on 16 vCPUs (AMD EPYC).", "levels of the glass in our DFT code, once with HSE06 and twice with dielectric-dependent PBE0, 6 runs (125 atoms): 264 to 330 s each on 16 vCPUs (AMD EPYC).", "melt and quench of the insulator on the channel with PET-MAD, 10 runs (270 atoms): 1,640 to 2,288 s each on 16 vCPUs (AMD EPYC).", "r²SCAN relaxation of the stack in our DFT code, 10 runs (270 atoms): 268 to 981 s each on 16 vCPUs (AMD EPYC, Intel Xeon)."]}